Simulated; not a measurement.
{"formula": "HfPd4Pt4", "space_group": "I4/mmm", "property": "electric field gradients and quadrupole couplings", "method": {"name": "r²SCAN", "program": "our DFT code", "known_error": "These runs use's own PAW data, which differ from the ground state's."}, "notes": ["The gradients are for atoms at rest. Vzz is the tensor's principal value of largest size. A coupling is the size of eQVzz/h, for the isotope's tabulated quadrupole moment Q (Stone, IAEA, INDC(NDS)-0833, 2021).", "Spin–orbit coupling is left out, which can move the gradients at and beside Hf and Pt. In our tests it moved some heavy elements' by next to nothing, and Bi's in Bi₂Se₃ by over half.", "We haven't compared a gradient at Pt with measurement, so the known error doesn't cover it."], "caution": "Some of these results are doubtful; see the notes after them.", "values": {"sites": {"Hf": {"Vzz_1e21_V_per_m2": -6.84, "asymmetry": 0.0, "isotope": "177Hf", "quadrupole_coupling_size_MHz": 557, "highest_NQR_line_MHz": 119}, "Pd": {"Vzz_1e21_V_per_m2": 2.5, "asymmetry": 0.65, "isotope": "105Pd", "quadrupole_coupling_size_MHz": 39.9, "highest_NQR_line_MHz": 11.2}, "Pt": {"Vzz_1e21_V_per_m2": -4.81, "asymmetry": 0.71, "Vzz_axis": "at right angles to c"}}}, "structure": {"cell": {"a": 8.356, "c": 3.999}, "sites": [["Hf", "2a", 0, 0, 0], ["Pd", "8i", 0.3321, 0, 0], ["Pt", "8h", 0.3346, 0.3346, 0]], "relaxed_in": "r²SCAN", "starting_structure": "a calculated one, made by putting other elements into a structure from the Materials Project or the Crystallography Open Database and relaxing it with the learned potential PET-OMat"}, "ground_state": {"method": "r²SCAN", "program": "our DFT code", "energy_above_hull_meV_per_atom": 8, "magnetic_order": "none"}, "notes_on_the_results": {"notes": ["By Löwdin's projections in our DFT code, Pt's d orbitals hold 9.00 electrons, and dxy + dx²−y² − (dxz + dyz)/2 − dz² is +0.02, with z along the axis of Vzz. These counts move charge from anions to cations, so they compare only between sites with like neighbours, and to about 0.03 electron. A positive imbalance makes Vzz more positive, but uneven p orbitals, which aren't counted, often outweigh it.", "The gradient at Pd and Pt is what is left of large parts that cancel. In our repeats of gradients over 0.3 × 10²¹ V/m² that passed our other checks, our DFT code's and VASP's sizes differed by over a quarter at 3 of 36 sites of Pd.", "At Hf and Pd, a coarser mesh of k-points may change the gradient by up to a quarter, or by 0.04 × 10²¹ V/m² where it is small."]}, "run_times": {"this_property": ["Our DFT code, r²SCAN single point with electric field gradients (9 atoms, 3,000 k-points): 70 s on 4 vCPUs (Intel Xeon).", "Our DFT code, r²SCAN single point with electric field gradients on a coarser k-mesh as a check (9 atoms, 1,440 k-points): 31 s on 4 vCPUs (Intel Xeon).", "Our DFT code, r²SCAN single point (9 atoms, 648 k-points): 33 s on 4 vCPUs (AMD EPYC).", "Together these used 8.9 vCPU-minutes."]}}